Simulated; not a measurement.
{"material": "amorphous Ba₀.₈Zr₀.₂O₁.₂ on InGaAs₂", "family": "amorphous insulators on silicon, germanium and other cubic channels", "design": {"channel": "InGaAs2", "host": "Ba", "guest": "Zr", "share": 0.2, "nitrogen": 0}, "what": "one periodic stack of amorphous Ba₀.₈Zr₀.₂O₁.₂ and InGaAs₂(001), with two interfaces", "formula": "Ba44Ga24In24Zr11As40O78", "method": "A stack is periodic, with two abrupt interfaces on InGaAs₂(001), and has no native oxide, interlayer, hydrogen or fixed charge. Both of the channel's faces end in Ga and In. The insulator has just enough extra anions to take the electrons of the faces' cut bonds. The channel is an unstrained, ordered cell of eight atoms, and not a random alloy. The insulator was melted and quenched between the faces by the learned potential PET-MAD, with every mass set to 25 u, under restraints that keep the channel whole, its back bonds free of anions, the anions apart and the film unpolarised. Then r²SCAN relaxed it for up to about eight steps at one k-point, with the channel's inner planes held, and lined up the two sides by the potentials at their atoms. The insulator's edges are medians over 6 cells of the glass alone, which PET-MAD quenched and r²SCAN relaxed. They are from PBE0 with 1/ε∞ of exact exchange, in one snapshot of PET-MAD's zero-point and 300 K vibrations. The channel's edges are HSE06's at r²SCAN's lattice, with the valence edge raised as spin–orbit coupling raises r²SCAN's. The code is our DFT code, but for the channel's lattice and spin–orbit shift and the glass's ε∞, which are VASP's.", "check_against_measurements": {"summary": "This method failed its check, against internal photoemission from one group on 12 channels and photoemission from seven groups on silicon. Between channels, a change in the insulator's conduction edge over the channel's valence edge was 0.68 eV off (root mean square), where 0.5 was allowed and predicting no change gives 0.70. A change of insulator was 0.69 eV off for electrons, against 0.64, and 0.87 for holes, against 0.92. Without silica, both were about twice as far off as predicting no change. Against internal photoemission, the conduction edges of insulators other than silica lay 0.5 eV too low on silicon, on average, and 0.5 eV too high on germanium. Barriers for holes were 0.7 eV too high on average, and Al₂O₃'s and HfO₂'s on silicon 0.9 to 2.3 eV too high. Nine of the alloy channels weren't compared, SiGe among them. The channel's gap, which the barrier for electrons subtracts, is unchecked, as are the density, the permittivity and the bonds.", "properties": {}}, "caveats": ["The potential feels no long-range field, and it sets where the ions near the interface end up, and so the interface's dipole. Melting eight pairs again in r²SCAN moved their mean barriers by up to 0.7 eV, and the standard errors leave that out.", "A stack has a gap if r²SCAN gives it over 0.3 eV at its one k-point. The others are averaged in, and the mean is unsound if they are the majority.", "By our own rule, a cell is partly crystallised if its cations' strongest Bragg peak is over half a perfect crystal's. Glassy ones have 0.15 to 0.4 of it, and some lie between.", "The hybrid's gaps of these glasses can miss those of real films by about 2 eV either way. Silica's is 9.9 eV against a measured 8.9 (Afanas'ev and Stesmans, 2000)."], "this_stack": {"electron_barrier_ev": 1.906, "hole_barrier_ev": 1.779, "r2scan_gap_at_one_k_point_ev": 1.485}, "mean_of_all_stacks": {"electron_barrier_ev": 1.946, "hole_barrier_ev": 1.739, "percent_with_a_gap": 100.0}, "partly_crystallised": false, "strongest_bragg_peak_of_the_cations": 0.207, "mean_atom_of_the_channel_faces": {"bonds_to_insulator_anions": 2.0, "bonds_to_insulator_cations": 0.0, "bonds_along_the_face": 0.0, "share_with_under_four_bonds": 0.062}, "largest_force_left_ev_angstrom": 0.117, "quench_ps": 13.8, "structure_from_learned_potential": {"lattice_angstrom": [[11.782, 0.0, 0.0], [0.0, 11.782, 0.0], [0.0, 0.0, 37.704]], "sites_fractional": [["Ga", 0.0145, 0.0335, 0.3809], ["In", 0.2415, 0.2452, 0.3882], ["Ga", 0.0301, 0.5429, 0.3939], ["In", 0.2478, 0.7496, 0.3834], ["Ga", 0.457, 0.9683, 0.3963], ["In", 0.7553, 0.2563, 0.3891], ["Ga", 0.4592, 0.465, 0.3956], ["In", 0.8215, 0.8049, 0.3936], ["As", 0.1113, 0.3852, 0.3537], ["As", 0.3865, 0.1197, 0.3539], ["As", 0.1155, 0.8824, 0.3477], ["As", 0.3904, 0.6159, 0.3526], ["As", 0.6077, 0.3776, 0.3552], ["As", 0.8813, 0.1404, 0.3461], ["As", 0.6192, 0.8714, 0.3594], ["As", 0.8936, 0.6378, 0.3534], ["Ga", 0.0061, 0.2617, 0.311], ["In", 0.2552, 0.0047, 0.3113], ["Ga", 0.0028, 0.7538, 0.3107], ["In", 0.2506, 0.4999, 0.3127], ["Ga", 0.5003, 0.2469, 0.3133], ["In", 0.7411, 0.9944, 0.3136], ["Ga", 0.5082, 0.7492, 0.3151], ["In", 0.751, 0.5049, 0.3143], ["As", 0.1151, 0.125, 0.2734], ["As", 0.385, 0.375, 0.2734], ["As", 0.1151, 0.625, 0.2734], ["As", 0.385, 0.875, 0.2734], ["As", 0.6151, 0.125, 0.2734], ["As", 0.885, 0.375, 0.2734], ["As", 0.6151, 0.625, 0.2734], ["As", 0.885, 0.875, 0.2734], ["Ga", 0.0, 0.0, 0.2344], ["In", 0.25, 0.25, 0.2344], ["Ga", 0.0, 0.5, 0.2344], ["In", 0.25, 0.75, 0.2344], ["Ga", 0.5, 0.0, 0.2344], ["In", 0.75, 0.25, 0.2344], ["Ga", 0.5, 0.5, 0.2344], ["In", 0.75, 0.75, 0.2344], ["As", 0.1151, 0.375, 0.1953], ["As", 0.385, 0.125, 0.1953], ["As", 0.1151, 0.875, 0.1953], ["As", 0.385, 0.625, 0.1953], ["As", 0.6151, 0.375, 0.1953], ["As", 0.885, 0.125, 0.1953], ["As", 0.6151, 0.875, 0.1953], ["As", 0.885, 0.625, 0.1953], ["Ga", 0.0, 0.25, 0.1562], ["In", 0.25, 0.0, 0.1562], ["Ga", 0.0, 0.75, 0.1562], ["In", 0.25, 0.5, 0.1562], ["Ga", 0.5, 0.25, 0.1562], ["In", 0.75, 0.0, 0.1562], ["Ga", 0.5, 0.75, 0.1562], ["In", 0.75, 0.5, 0.1562], ["As", 0.1151, 0.125, 0.1172], ["As", 0.385, 0.375, 0.1172], ["As", 0.1151, 0.625, 0.1172], ["As", 0.385, 0.875, 0.1172], ["As", 0.6151, 0.125, 0.1172], ["As", 0.885, 0.375, 0.1172], ["As", 0.6151, 0.625, 0.1172], ["As", 0.885, 0.875, 0.1172], ["Ga", 0.9962, 0.005, 0.0776], ["In", 0.2455, 0.2562, 0.0785], ["Ga", 0.0019, 0.5043, 0.077], ["In", 0.2424, 0.7586, 0.0769], ["Ga", 0.5026, 0.9957, 0.0785], ["In", 0.7434, 0.2544, 0.0778], ["Ga", 0.5013, 0.5052, 0.0773], ["In", 0.7556, 0.7428, 0.0766], ["As", 0.1172, 0.3843, 0.0376], ["As", 0.3892, 0.1312, 0.0421], ["As", 0.116, 0.8953, 0.0358], ["As", 0.3831, 0.6366, 0.0389], ["As", 0.6232, 0.3881, 0.0363], ["As", 0.8737, 0.1261, 0.0382], ["As", 0.6131, 0.8658, 0.0393], ["As", 0.8978, 0.629, 0.0333], ["Ga", 0.9912, 0.2568, 0.0024], ["In", 0.2352, 0.0517, 0.9996], ["Ga", 0.9909, 0.7864, 0.995], ["In", 0.271, 0.5001, 0.9994], ["Ga", 0.4846, 0.2708, 0.004], ["In", 0.7533, 0.9814, 0.0005], ["Ga", 0.4781, 0.7693, 0.9966], ["In", 0.7909, 0.4739, 0.995], ["O", 0.1147, 0.1321, 0.8867], ["O", 0.3036, 0.0804, 0.9486], ["Ba", 0.0343, 0.9927, 0.9368], ["O", 0.5116, 0.0217, 0.4374], ["Ba", 0.7239, 0.0141, 0.4523], ["Ba", 0.2162, 0.2938, 0.938], ["Zr", 0.218, 0.276, 0.7785], ["O", 0.5366, 0.1999, 0.9633], ["O", 0.8931, 0.9276, 0.4876], ["O", 0.1377, 0.6445, 0.4122], ["Ba", 0.6992, 0.7579, 0.9371], ["Ba", 0.7991, 0.9107, 0.6961], ["O", 0.8223, 0.6949, 0.7126], ["Ba", 0.6897, 0.6159, 0.8399], ["Ba", 0.2156, 0.2079, 0.6794], ["O", 0.4581, 0.4269, 0.6165], ["Ba", 0.9848, 0.6177, 0.6703], ["Ba", 0.0597, 0.5908, 0.92], ["O", 0.7277, 0.5347, 0.9481], ["Ba", 0.3391, 0.4764, 0.8381], ["O", 0.8692, 0.8685, 0.9761], ["Ba", 0.1149, 0.584, 0.4779], ["Ba", 0.3008, 0.7742, 0.926], ["O", 0.1701, 0.4392, 0.7991], ["Ba", 0.9267, 0.0498, 0.5411], ["Ba", 0.9603, 0.4098, 0.8158], ["O", 0.6448, 0.8433, 0.4938], ["O", 0.7741, 0.8664, 0.5485], ["O", 0.499, 0.031, 0.9013], ["Ba", 0.0177, 0.2736, 0.4596], ["Ba", 0.5103, 0.8011, 0.6444], ["O", 0.0921, 0.1578, 0.9801], ["Zr", 0.606, 0.9393, 0.5391], ["O", 0.235, 0.1448, 0.7435], ["O", 0.3522, 0.3657, 0.4167], ["Zr", 0.1654, 0.561, 0.7564], ["O", 0.8819, 0.0157, 0.6379], ["Ba", 0.4951, 0.6922, 0.7498], ["Ba", 0.4808, 0.0136, 0.7527], ["O", 0.4097, 0.8987, 0.978], ["Zr", 0.5157, 0.9147, 0.853], ["O", 0.4774, 0.3537, 0.5057], ["Ba", 0.7116, 0.2955, 0.5083], ["O", 0.8666, 0.2321, 0.8532], ["Ba", 0.502, 0.2733, 0.5766], ["O", 0.9545, 0.6085, 0.6043], ["O", 0.4859, 0.8557, 0.8027], ["O", 0.7367, 0.608, 0.5072], ["O", 0.9026, 0.0031, 0.8846], ["O", 0.1986, 0.0175, 0.6522], ["O", 0.9759, 0.5349, 0.7456], ["O", 0.181, 0.6151, 0.7059], ["O", 0.5016, 0.692, 0.9548], ["O", 0.1142, 0.1204, 0.4087], ["O", 0.2184, 0.3825, 0.4835], ["Ba", 0.3279, 0.9673, 0.5791], ["Ba", 0.8871, 0.233, 0.6382], ["Ba", 0.1497, 0.2508, 0.5472], ["O", 0.3489, 0.5941, 0.4923], ["Ba", 0.0835, 0.9412, 0.4607], ["O", 0.5112, 0.5185, 0.438], ["Ba", 0.3552, 0.54, 0.6626], ["O", 0.8887, 0.3027, 0.7588], ["Ba", 0.8817, 0.5066, 0.5503], ["O", 0.8726, 0.4179, 0.6817], ["O", 0.3761, 0.3629, 0.9837], ["O", 0.8937, 0.563, 0.8667], ["O", 0.4399, 0.9269, 0.5202], ["O", 0.6859, 0.411, 0.5682], ["O", 0.8275, 0.7363, 0.7954], ["Ba", 0.2553, 0.7931, 0.8164], ["O", 0.0836, 0.6954, 0.7821], ["O", 0.0967, 0.2071, 0.8088], ["Ba", 0.5006, 0.4564, 0.932], ["O", 0.3567, 0.8823, 0.8678], ["O", 0.432, 0.8595, 0.7104], ["O", 0.9681, 0.8709, 0.7357], ["O", 0.0393, 0.8231, 0.6435], ["O", 0.3384, 0.1572, 0.5552], ["Ba", 0.3959, 0.1217, 0.4903], ["Zr", 0.9907, 0.1137, 0.8515], ["Ba", 0.6604, 0.4899, 0.6366], ["O", 0.2442, 0.533, 0.9464], ["Ba", 0.9719, 0.7755, 0.8494], ["O", 0.0821, 0.9328, 0.5773], ["O", 0.6479, 0.0933, 0.5211], ["O", 0.1577, 0.3776, 0.7324], ["Ba", 0.2214, 0.8342, 0.6898], ["O", 0.9815, 0.9879, 0.8149], ["O", 0.3129, 0.6202, 0.7762], ["Ba", 0.7585, 0.9515, 0.8023], ["O", 0.3485, 0.8631, 0.4122], ["O", 0.9056, 0.3494, 0.9725], ["Zr", 0.9305, 0.7179, 0.7551], ["Zr", 0.977, 0.3633, 0.7208], ["Zr", 0.0516, 0.9933, 0.6258], ["O", 0.3144, 0.7336, 0.6312], ["Ba", 0.7442, 0.5391, 0.4442], ["O", 0.0754, 0.772, 0.9539], ["Ba", 0.7114, 0.0964, 0.8961], ["Ba", 0.6005, 0.3053, 0.8189], ["Zr", 0.4793, 0.0407, 0.9524], ["O", 0.6535, 0.984, 0.9548], ["O", 0.6203, 0.4984, 0.7884], ["O", 0.777, 0.249, 0.4414], ["Zr", 0.8169, 0.7746, 0.5009], ["O", 0.645, 0.8209, 0.87], ["O", 0.0505, 0.1653, 0.6061], ["O", 0.9666, 0.4834, 0.4337], ["O", 0.645, 0.6695, 0.607], ["Ba", 0.8147, 0.4003, 0.9037], ["O", 0.7969, 0.745, 0.4442], ["O", 0.6265, 0.4229, 0.8723], ["Zr", 0.3773, 0.4403, 0.4736], ["O", 0.0119, 0.2175, 0.6933], ["O", 0.9269, 0.3032, 0.5207], ["O", 0.3652, 0.2798, 0.804], ["Ba", 0.326, 0.1418, 0.8659], ["O", 0.5478, 0.9397, 0.5894], ["O", 0.6904, 0.9985, 0.7435], ["O", 0.1048, 0.1024, 0.4993], ["O", 0.3478, 0.3395, 0.8878], ["O", 0.9144, 0.9498, 0.4089], ["O", 0.9664, 0.6954, 0.515], ["Ba", 0.4622, 0.7754, 0.4676], ["Ba", 0.7182, 0.5066, 0.7304], ["Ba", 0.1263, 0.725, 0.5889], ["O", 0.5879, 0.0631, 0.8346], ["Ba", 0.5636, 0.5797, 0.5504], ["O", 0.544, 0.5783, 0.6904], ["Ba", 0.0167, 0.0769, 0.7541], ["Ba", 0.8207, 0.7914, 0.6063], ["O", 0.1617, 0.6984, 0.8714]]}, "structure_after_r2scan": {"lattice_angstrom": [[11.782, 0.0, 0.0], [0.0, 11.782, 0.0], [0.0, 0.0, 37.704]], "sites_fractional": [["Ga", 0.0097, 0.0265, 0.3814], ["In", 0.2354, 0.2364, 0.3886], ["Ga", 0.0273, 0.5349, 0.3942], ["In", 0.2431, 0.7434, 0.3841], ["Ga", 0.4535, 0.9615, 0.3963], ["In", 0.7501, 0.2468, 0.3889], ["Ga", 0.4536, 0.4575, 0.3955], ["In", 0.8187, 0.7948, 0.3938], ["As", 0.11, 0.3801, 0.3536], ["As", 0.3849, 0.1161, 0.3542], ["As", 0.1133, 0.8778, 0.348], ["As", 0.3888, 0.6131, 0.3529], ["As", 0.6044, 0.3717, 0.3552], ["As", 0.88, 0.1366, 0.3458], ["As", 0.617, 0.865, 0.3596], ["As", 0.8938, 0.6331, 0.3526], ["Ga", 0.0045, 0.2593, 0.311], ["In", 0.253, 0.0022, 0.3117], ["Ga", 0.0012, 0.7515, 0.3106], ["In", 0.2487, 0.4977, 0.313], ["Ga", 0.4968, 0.2437, 0.3132], ["In", 0.7385, 0.9911, 0.314], ["Ga", 0.5058, 0.7471, 0.315], ["In", 0.7489, 0.5018, 0.3148], ["As", 0.1151, 0.125, 0.2734], ["As", 0.385, 0.375, 0.2734], ["As", 0.1151, 0.625, 0.2734], ["As", 0.385, 0.875, 0.2734], ["As", 0.6151, 0.125, 0.2734], ["As", 0.885, 0.375, 0.2734], ["As", 0.6151, 0.625, 0.2734], ["As", 0.885, 0.875, 0.2734], ["Ga", 0.0, 0.0, 0.2344], ["In", 0.25, 0.25, 0.2344], ["Ga", 0.0, 0.5, 0.2344], ["In", 0.25, 0.75, 0.2344], ["Ga", 0.5, 0.0, 0.2344], ["In", 0.75, 0.25, 0.2344], ["Ga", 0.5, 0.5, 0.2344], ["In", 0.75, 0.75, 0.2344], ["As", 0.1151, 0.375, 0.1953], ["As", 0.385, 0.125, 0.1953], ["As", 0.1151, 0.875, 0.1953], ["As", 0.385, 0.625, 0.1953], ["As", 0.6151, 0.375, 0.1953], ["As", 0.885, 0.125, 0.1953], ["As", 0.6151, 0.875, 0.1953], ["As", 0.885, 0.625, 0.1953], ["Ga", 0.0, 0.25, 0.1562], ["In", 0.25, 0.0, 0.1562], ["Ga", 0.0, 0.75, 0.1562], ["In", 0.25, 0.5, 0.1562], ["Ga", 0.5, 0.25, 0.1562], ["In", 0.75, 0.0, 0.1562], ["Ga", 0.5, 0.75, 0.1562], ["In", 0.75, 0.5, 0.1562], ["As", 0.1151, 0.125, 0.1172], ["As", 0.385, 0.375, 0.1172], ["As", 0.1151, 0.625, 0.1172], ["As", 0.385, 0.875, 0.1172], ["As", 0.6151, 0.125, 0.1172], ["As", 0.885, 0.375, 0.1172], ["As", 0.6151, 0.625, 0.1172], ["As", 0.885, 0.875, 0.1172], ["Ga", 0.9977, 0.0024, 0.0772], ["In", 0.2463, 0.2547, 0.0784], ["Ga", 0.0027, 0.5017, 0.0772], ["In", 0.2446, 0.7548, 0.0769], ["Ga", 0.5032, 0.9954, 0.079], ["In", 0.7447, 0.2525, 0.0776], ["Ga", 0.5024, 0.5034, 0.0768], ["In", 0.7555, 0.7416, 0.0766], ["As", 0.1163, 0.3802, 0.0381], ["As", 0.3875, 0.1254, 0.0435], ["As", 0.1162, 0.8876, 0.0363], ["As", 0.3844, 0.6325, 0.0387], ["As", 0.6217, 0.3825, 0.0362], ["As", 0.8721, 0.1195, 0.0386], ["As", 0.6104, 0.8639, 0.0403], ["As", 0.895, 0.6222, 0.0345], ["Ga", 0.9953, 0.2447, 0.0036], ["In", 0.2481, 0.0304, 0.9993], ["Ga", 0.9893, 0.7746, 0.9965], ["In", 0.2719, 0.4924, 0.9995], ["Ga", 0.4826, 0.2608, 0.0047], ["In", 0.7528, 0.9724, 0.0005], ["Ga", 0.4762, 0.7707, 0.9972], ["In", 0.7935, 0.4623, 0.9955], ["O", 0.1124, 0.1111, 0.8887], ["O", 0.3062, 0.0739, 0.9483], ["Ba", 0.0383, 0.9775, 0.9384], ["O", 0.5096, 0.017, 0.4368], ["Ba", 0.7191, 0.9977, 0.4524], ["Ba", 0.2123, 0.2761, 0.9399], ["Zr", 0.2139, 0.2507, 0.7797], ["O", 0.5339, 0.1915, 0.9637], ["O", 0.886, 0.9057, 0.4879], ["O", 0.1326, 0.6386, 0.413], ["Ba", 0.7025, 0.739, 0.937], ["Ba", 0.7973, 0.8752, 0.6938], ["O", 0.8186, 0.6596, 0.7124], ["Ba", 0.6889, 0.591, 0.8393], ["Ba", 0.2316, 0.1716, 0.6794], ["O", 0.4476, 0.3587, 0.6286], ["Ba", 0.9782, 0.5825, 0.6697], ["Ba", 0.05, 0.5711, 0.9226], ["O", 0.7339, 0.5213, 0.9483], ["Ba", 0.2882, 0.4664, 0.8446], ["O", 0.8682, 0.8576, 0.978], ["Ba", 0.1059, 0.5698, 0.4784], ["Ba", 0.2985, 0.7505, 0.9256], ["O", 0.1427, 0.4065, 0.8001], ["Ba", 0.9185, 0.0285, 0.542], ["Ba", 0.928, 0.3762, 0.8122], ["O", 0.6362, 0.8247, 0.4918], ["O", 0.7589, 0.8415, 0.5481], ["O", 0.4985, 0.0182, 0.8994], ["Ba", 0.0055, 0.258, 0.4596], ["Ba", 0.4959, 0.7653, 0.6427], ["O", 0.0952, 0.143, 0.9829], ["Zr", 0.5926, 0.9158, 0.5379], ["O", 0.2443, 0.1183, 0.7452], ["O", 0.3461, 0.3577, 0.4158], ["Zr", 0.1559, 0.5292, 0.7578], ["O", 0.8758, 0.9849, 0.637], ["Ba", 0.4832, 0.6643, 0.7482], ["Ba", 0.4734, 0.984, 0.7526], ["O", 0.3999, 0.8984, 0.9802], ["Zr", 0.5108, 0.8935, 0.8508], ["O", 0.4657, 0.3335, 0.503], ["Ba", 0.6926, 0.2755, 0.507], ["O", 0.8664, 0.1925, 0.8541], ["Ba", 0.4959, 0.2336, 0.5797], ["O", 0.9481, 0.5711, 0.6037], ["O", 0.4784, 0.8203, 0.8029], ["O", 0.7225, 0.5878, 0.5052], ["O", 0.9164, 0.9632, 0.8844], ["O", 0.1915, 0.9858, 0.6499], ["O", 0.9691, 0.4981, 0.7462], ["O", 0.17, 0.5878, 0.7078], ["O", 0.5033, 0.6942, 0.9559], ["O", 0.1095, 0.1133, 0.4091], ["O", 0.2074, 0.3679, 0.4819], ["Ba", 0.3115, 0.9426, 0.5757], ["Ba", 0.8858, 0.2024, 0.6377], ["Ba", 0.141, 0.2317, 0.5461], ["O", 0.3416, 0.5761, 0.4936], ["Ba", 0.0754, 0.9241, 0.4607], ["O", 0.502, 0.5108, 0.4382], ["Ba", 0.3418, 0.4989, 0.6667], ["O", 0.9179, 0.2454, 0.7573], ["Ba", 0.8642, 0.4805, 0.5496], ["O", 0.8685, 0.3809, 0.683], ["O", 0.3724, 0.3522, 0.9855], ["O", 0.8866, 0.54, 0.8689], ["O", 0.4284, 0.902, 0.5181], ["O", 0.6622, 0.3861, 0.5674], ["O", 0.8244, 0.7117, 0.7957], ["Ba", 0.2522, 0.7687, 0.8154], ["O", 0.0764, 0.6658, 0.7828], ["O", 0.1084, 0.1646, 0.8118], ["Ba", 0.495, 0.4323, 0.9304], ["O", 0.3515, 0.8641, 0.8672], ["O", 0.4165, 0.8251, 0.7116], ["O", 0.9589, 0.8398, 0.7363], ["O", 0.0277, 0.7914, 0.6427], ["O", 0.3284, 0.1354, 0.5543], ["Ba", 0.3894, 0.1038, 0.4894], ["Zr", 0.9965, 0.0822, 0.851], ["Ba", 0.6435, 0.4554, 0.6358], ["O", 0.2437, 0.5226, 0.9466], ["Ba", 0.9709, 0.7498, 0.8486], ["O", 0.0739, 0.8956, 0.576], ["O", 0.6313, 0.0723, 0.5218], ["O", 0.1633, 0.3516, 0.7323], ["Ba", 0.2101, 0.8, 0.6879], ["O", 0.9842, 0.9556, 0.8142], ["O", 0.3049, 0.5818, 0.7794], ["Ba", 0.7589, 0.9277, 0.7975], ["O", 0.3447, 0.8574, 0.4127], ["O", 0.9122, 0.3412, 0.9738], ["Zr", 0.9245, 0.6859, 0.755], ["Zr", 0.9855, 0.3286, 0.7193], ["Zr", 0.0439, 0.9607, 0.6238], ["O", 0.3014, 0.6892, 0.6322], ["Ba", 0.7377, 0.5238, 0.4418], ["O", 0.0728, 0.7539, 0.9557], ["Ba", 0.7203, 0.0473, 0.8912], ["Ba", 0.575, 0.2842, 0.823], ["Zr", 0.4812, 0.0333, 0.9503], ["O", 0.6519, 0.9729, 0.9551], ["O", 0.6685, 0.4469, 0.7908], ["O", 0.7706, 0.2352, 0.4412], ["Zr", 0.8066, 0.7547, 0.5004], ["O", 0.6462, 0.8125, 0.8702], ["O", 0.038, 0.1271, 0.6006], ["O", 0.9612, 0.4715, 0.4328], ["O", 0.6311, 0.6382, 0.6057], ["Ba", 0.8085, 0.3749, 0.9045], ["O", 0.7928, 0.7285, 0.4434], ["O", 0.6221, 0.4078, 0.875], ["Zr", 0.3665, 0.4246, 0.4724], ["O", 0.0271, 0.1929, 0.6889], ["O", 0.9115, 0.2833, 0.5204], ["O", 0.3548, 0.2671, 0.8062], ["Ba", 0.3177, 0.1225, 0.8657], ["O", 0.5308, 0.9135, 0.5878], ["O", 0.6794, 0.9614, 0.7398], ["O", 0.0945, 0.0845, 0.4994], ["O", 0.3454, 0.3208, 0.89], ["O", 0.9105, 0.9407, 0.4092], ["O", 0.9509, 0.6705, 0.5164], ["Ba", 0.4572, 0.7526, 0.4651], ["Ba", 0.7149, 0.4709, 0.7277], ["Ba", 0.1196, 0.6892, 0.5888], ["O", 0.5781, 0.0356, 0.8289], ["Ba", 0.5524, 0.5589, 0.5461], ["O", 0.5333, 0.552, 0.6904], ["Ba", 0.0291, 0.0428, 0.7536], ["Ba", 0.8141, 0.7569, 0.6039], ["O", 0.1689, 0.6605, 0.8718]]}, "definitions": "The barrier for holes is the channel's valence edge less the insulator's, and that for electrons is the insulator's conduction edge less the channel's. By our own rule, the glass's valence edge passes over one filled level for every 20 anions, which in oxides usually puts it 0.2 to 0.7 eV under the highest, and with nitrogen can put it further. Its conduction edge passes over up to as many empty levels that are spread over fewer than ten atoms.", "run_times": ["r²SCAN and HSE06 on the channel's crystal in our DFT code (8 atoms): 279 s on 16 vCPUs (AMD EPYC).", "melt, quench and vibrations of the glass with PET-MAD, 6 runs (88 atoms): 732 to 1,873 s each on 4 vCPUs (AMD EPYC, Intel Xeon).", "r²SCAN relaxation of the glass in our DFT code, 6 runs (88 atoms): 224 to 3,549 s each on 16 vCPUs (AMD EPYC, Intel Xeon).", "levels of the glass in our DFT code, once with HSE06 and twice with dielectric-dependent PBE0, 6 runs (88 atoms): 292 to 3,812 s each on 16 vCPUs (AMD EPYC, Intel Xeon).", "melt and quench of the insulator on the channel with PET-MAD, 10 runs (221 atoms): 909 to 2,658 s each on 16 vCPUs (AMD EPYC).", "r²SCAN relaxation of the stack in our DFT code, 10 runs (221 atoms): 402 to 1,176 s each on 16 vCPUs (Intel Xeon)."]}